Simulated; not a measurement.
{"property": "binding energies and charge levels of a defect pair", "host": "bixbyite In₂O₃", "formula": "In2O3", "space_group": "Ia-3", "defect": "F on a site of O next to a vacancy of In", "symbol": "F_O–v_In", "method": "The defects' values and the gaps are calculated by DFT, and not measured. The main ones are the hybrid HSE06's, with PBE0's and r²SCAN's beside them where those were obtained. The program is the DFT code (and for some runs version 0.2.0), a plane-wave PAW code, at 420 eV, with one mean-value k-point in each supercell. In every functional the cell is held at r²SCAN's lattice, and the host's sites and the distances between them are r²SCAN's. At each charge r²SCAN relaxed many starts in the small cell (sites, bonds made or broken, spins and random moves), and the best of those in the main cell. HSE06 then relaxed the best few at the charges that might be stable, with further starts where a carrier might settle on one atom. PBE0, whose gap is wider, relaxed HSE06's lowest states again. Charged cells have Kumagai and Oba's correction (Phys. Rev. B 89, 195205), by our own code, with the static permittivity. Band edges are the perfect crystal's in the same functional, a hybrid's from a coarse mesh plus r²SCAN's change to a fine one, and they aren't shifted to the measured gap. As a check of the size, r²SCAN's lowest structures were relaxed again in the large cell. There is no spin–orbit coupling, dispersion term or vibrational energy. Each run's spin is collinear and fixed. Open shells with no net spin were tried only on dangling bonds in a covalent crystal, or where some moments had turned over by themselves. Holes on separate anions were mostly tried only with parallel spins, so their net spin is undecided.", "known_error": "Against 60 measured levels of pairs, most of them in Si and none a deep one in an oxide, this method's HSE06 missed by 0.09 eV on average and by at most 0.42, so close levels or spins may be in the wrong order, and 14 of the 60 came out metastable or at or beyond a band's edge. Against 18 measured binding energies HSE06 missed by 0.21 eV on average and by at most 0.74, nearly always binding too strongly. Other functionals' values weren't checked against measurements. Levels in wide-gap oxides and nitrides are probably less sure, since they move with the share of exact exchange. The large cell moved about 95% of r²SCAN's levels and bindings by 0.09 eV or less, though it tends to move a layered host's further. Searching 61 defects again, with three times the random moves, found a lower state in HSE06 for 5 of them, by 0.2 to 0.5 eV, and at 7 of 183 stable charges.", "definitions": "The two parts are nearest neighbours of their kinds of site, and an interstitial lies beside its partner or on an atom beside it. A binding energy is the separate parts' energy less the pair's, so it's positive where they attract. At a fixed charge the parts share it in the cheapest way that their counted states allow, which may leave a hole (h⁺) or an electron (e⁻) to the crystal. At a given Fermi level each has its own stable charge, and electrons come and go at that level. A neutral defect is the lowest of its neutral state and its charged ones with their carriers given to the crystal, at the band's edge or self-trapped. Each charge has the lowest sites, shape and spin that were found for it, so a level may join states on unlike sites. Levels are thermodynamic. Stable charges, structures and unlabelled values are HSE06's. A level at or just beyond an edge is of a localised state, and may lie inside the real gap, above all where HSE06's is too narrow. Another functional's values are for the same charges, from its own valence band, and may lie outside its own gap. They're left out where no such state was obtained in it, or its lowest isn't counted. A state isn't counted if a carrier has over 30% of its weight spread on the far half of the atoms, so shallow, hydrogen-like levels are missing, and such a donor or acceptor shows as charged across the gap. Nor is one in which the host breaks down at an extreme charge, by joining its anions with more holes than the parts bring or by further atoms leaving their sites, though most that have a milder charge's shape do count, as do most pairs with v_O at +2. Such states weren't searched in full. A state's energy is its cell's less the perfect cell's, with its electrons exchanged at the valence band's top and no reservoir for its atoms. Its nearest atoms are in Å from its middle. An atom's moment is the spin in its share of the cell, which can be a neighbour's dangling bond's. A small v is a vacancy.", "notes_with_values_in_HSE06_unless_they_name_another_method": ["Some of these results are doubtful; see the notes after them."], "band_gap_eV": {"HSE06": 2.6, "PBE0": 3.3, "r2SCAN": 1.66}, "binding_energies": {"at_fixed_charge": [{"reaction": "F_O(+1) + v_In(+1) → F_O–v_In(+2)", "binding_eV": {"HSE06": 0.6, "PBE0": 0.6, "r2SCAN": 0.54, "r2SCAN_in_the_large_cell": 0.55}}, {"reaction": "F_O(+1) + v_In(0) → F_O–v_In(+1)", "binding_eV": {"HSE06": 0.84, "PBE0": 0.84, "r2SCAN": 0.86, "r2SCAN_in_the_large_cell": 0.89}}, {"reaction": "F_O(+1) + v_In(-3) → F_O–v_In(-2)", "binding_eV": {"HSE06": 1.68, "PBE0": 1.68, "r2SCAN": 1.72, "r2SCAN_in_the_large_cell": 1.68}}], "by_fermi_level_in_HSE06": [{"fermi_level": "the host's own trapped hole's", "reaction": "F_O(+1) + v_In(+2) + e⁻ → F_O–v_In(+2)", "binding_eV": {"HSE06": 0.15}}, {"fermi_level": "mid-gap", "reaction": "F_O(+1) + v_In(0) → F_O–v_In(+1)", "binding_eV": {"HSE06": 0.84}}, {"fermi_level": "the conduction band's bottom", "reaction": "F_O(+1) + v_In(-3) → F_O–v_In(-2)", "binding_eV": {"HSE06": 1.68}}], "between_neutral_defects_in_HSE06": {"binding_eV": {"HSE06": 1.57}, "with_their_carriers_in_the_crystal": ["F_O(+1)"]}, "further_apart_in_r2SCAN": {"charge": -2, "about": "Some pairings beyond nearest neighbours, on the nearest pair's kinds of site, each relaxed once at its spin, with no search. A negative energy means that it's bound more strongly.", "pairings": [{"sites_apart_Å": 3.83, "energy_above_the_nearest_pair_eV": {"r2SCAN": 0.82}}, {"sites_apart_Å": 4.03, "energy_above_the_nearest_pair_eV": {"r2SCAN": 0.91}}, {"sites_apart_Å": 4.28, "energy_above_the_nearest_pair_eV": {"r2SCAN": 0.89}}, {"sites_apart_Å": 4.3, "energy_above_the_nearest_pair_eV": {"r2SCAN": 0.92}}, {"sites_apart_Å": 4.31, "energy_above_the_nearest_pair_eV": {"r2SCAN": 0.76}}, {"sites_apart_Å": 4.34, "energy_above_the_nearest_pair_eV": {"r2SCAN": 0.8}}, {"sites_apart_Å": 4.78, "energy_above_the_nearest_pair_eV": {"r2SCAN": 0.72}}, {"sites_apart_Å": 4.98, "energy_above_the_nearest_pair_eV": {"r2SCAN": 0.81}}]}}, "stable_charges_in_HSE06": [2, 1, -2], "charge_transition_levels": [{"transition": "(+2/+1)", "above_valence_band_eV": {"HSE06": 0.59, "PBE0": 0.97, "r2SCAN": -0.03, "r2SCAN_in_the_large_cell": -0.01}, "below_conduction_band_in_HSE06_eV": 2.02}, {"transition": "(+1/-2)", "above_valence_band_eV": {"HSE06": 1.81, "PBE0": 2.19, "r2SCAN": 1.02, "r2SCAN_in_the_large_cell": 1.04}, "below_conduction_band_in_HSE06_eV": 0.8}], "levels_of_metastable_charges_between": [{"transition": "(+1/0)", "above_valence_band_eV": {"HSE06": 1.87, "r2SCAN": 1.06}, "below_conduction_band_in_HSE06_eV": 0.73}, {"transition": "(0/-1)", "above_valence_band_eV": {"HSE06": 1.91, "r2SCAN": 1.0}, "below_conduction_band_in_HSE06_eV": 0.69}, {"transition": "(-1/-2)", "above_valence_band_eV": {"HSE06": 1.63, "r2SCAN": 0.99}, "below_conduction_band_in_HSE06_eV": 0.97}], "parts_alone": {"F_O": {"stable_charges_in_HSE06": [1], "charge_transition_levels": []}, "v_In": {"stable_charges_in_HSE06": [2, 1, 0, -3], "charge_transition_levels": [{"transition": "(+2/+1)", "above_valence_band_eV": {"HSE06": 0.56, "PBE0": 0.95, "r2SCAN": -0.13, "r2SCAN_in_the_large_cell": -0.11}, "below_conduction_band_in_HSE06_eV": 2.04}, {"transition": "(+1/0)", "above_valence_band_eV": {"HSE06": 0.83, "PBE0": 1.21, "r2SCAN": 0.29, "r2SCAN_in_the_large_cell": 0.33}, "below_conduction_band_in_HSE06_eV": 1.78}, {"transition": "(0/-3)", "above_valence_band_eV": {"HSE06": 2.08, "PBE0": 2.47, "r2SCAN": 1.3, "r2SCAN_in_the_large_cell": 1.3}, "below_conduction_band_in_HSE06_eV": 0.52}], "levels_of_metastable_charges_between": [{"transition": "(0/-1)", "above_valence_band_eV": {"HSE06": 2.13, "PBE0": 2.52, "r2SCAN": 1.32, "r2SCAN_in_the_large_cell": 1.31}, "below_conduction_band_in_HSE06_eV": 0.47}, {"transition": "(-1/-2)", "above_valence_band_eV": {"HSE06": 2.35, "PBE0": 2.73, "r2SCAN": 1.36, "r2SCAN_in_the_large_cell": 1.39}, "below_conduction_band_in_HSE06_eV": 0.25}, {"transition": "(-2/-3)", "above_valence_band_eV": {"HSE06": 1.77, "PBE0": 2.16, "r2SCAN": 1.23, "r2SCAN_in_the_large_cell": 1.21}, "below_conduction_band_in_HSE06_eV": 0.83}]}}, "states": [{"method": "HSE06", "charge": 2, "stable_for_fermi_levels_eV": [0.0, 0.59], "net_spin_μB": 2, "structure": "One F lies on a 4-fold site of O, with 3 In at 2.16 to 2.30 Å and 2 O at 2.70 to 2.76 Å. A 6-fold site of In is empty, 2.42 Å from the F. Of the host's other atoms, these have drawn together: O–O from 2.96 to 1.30 Å. Of the host's other atoms, these have drawn apart: In–O from 2.23 to 3.15 Å and O–In from 2.23 to 3.15 Å. Its largest moments, in μB, are 0.92 on O, 0.48 on O and 0.48 on O.", "energy_eV": {"HSE06": 5364.031}, "of_which_Kumagai_Oba_correction_eV": 0.149, "nearest_atoms": ["F -0.43 0.70 0.89", "O 2.18 -0.26 -1.37", "O 2.19 -1.14 -0.41", "In 0.81 2.27 1.70", "In -1.83 -0.81 1.61", "O -0.77 0.79 -2.15", "In -1.76 1.81 -0.61", "O -0.78 -2.20 0.37", "O -0.48 -2.12 -2.70", "O -0.40 3.32 0.23", "O -3.07 0.27 0.21", "O 1.88 0.67 2.58"], "next_state_found": {"method": "HSE06", "higher_by_eV": {"HSE06": 0.22}, "net_spin_μB": 2, "structure": "One F lies on a 4-fold site of O, with 3 In at 2.15 to 2.36 Å and 2 O at 2.74 to 2.76 Å. A 6-fold site of In is empty, 2.37 Å from the F. Of the host's other atoms, these have drawn together: O–O from 2.96 to 1.30 Å. Of the host's other atoms, these have drawn apart: In–O from 2.23 to 3.18 Å and O–In from 2.23 to 3.16 Å. Its largest moments, in μB, are 0.91 on O, 0.50 on O and 0.46 on O."}}, {"method": "HSE06", "charge": 1, "stable_for_fermi_levels_eV": [0.59, 1.81], "net_spin_μB": 1, "structure": "One F lies on a 4-fold site of O, with 3 In at 2.15 to 2.31 Å and 2 O at 2.71 to 2.76 Å. A 6-fold site of In is empty, 2.43 Å from the F. Of the host's other atoms, these have drawn together: O–O from 2.96 to 1.30 Å. Of the host's other atoms, these have drawn apart: In–O from 2.23 to 3.16 Å and O–In from 2.23 to 3.16 Å. Its largest moments, in μB, are 0.48 on O and 0.48 on O.", "energy_eV": {"HSE06": 5364.617}, "of_which_Kumagai_Oba_correction_eV": -0.058, "nearest_atoms": ["F -0.43 0.70 0.90", "O 2.20 -1.13 -0.41", "O 2.20 -0.25 -1.36", "In 0.81 2.27 1.70", "In -1.83 -0.82 1.61", "In -1.76 1.81 -0.63", "O -0.78 0.84 -2.16", "O -0.80 -2.21 0.42", "O -0.49 -2.17 -2.65", "O -0.40 3.32 0.22", "O -3.07 0.27 0.21", "O 1.88 0.67 2.58"], "next_state_found": {"method": "HSE06", "higher_by_eV": {"HSE06": 0.26}, "net_spin_μB": 1, "structure": "One F lies on a 4-fold site of O, with 3 In at 2.16 to 2.38 Å and 1 O at 2.74 Å. A 6-fold site of In is empty, 2.32 Å from the F. Of the host's other atoms, these have drawn together: O–O from 2.96 to 1.30 Å. Of the host's other atoms, these have drawn apart: In–O from 2.23 to 3.18 Å and O–In from 2.23 to 3.18 Å. Its largest moments, in μB, are 0.49 on O and 0.47 on O."}}, {"method": "HSE06", "charge": 0, "stable_for_fermi_levels_eV": null, "net_spin_μB": 0, "structure": "One F lies on a 4-fold site of O, with 3 In at 2.16 to 2.31 Å and 2 O at 2.70 to 2.76 Å. A 6-fold site of In is empty, 2.45 Å from the F. Of the host's other atoms, these have drawn together: O–O from 2.96 to 1.46 Å. Of the host's other atoms, these have drawn apart: In–O from 2.23 to 3.09 Å and O–In from 2.23 to 3.10 Å.", "energy_eV": {"HSE06": 5366.491}, "of_which_Kumagai_Oba_correction_eV": 0}, {"method": "HSE06", "charge": -1, "stable_for_fermi_levels_eV": null, "net_spin_μB": 1, "structure": "One F lies on a 4-fold site of O, with 3 In at 2.20 to 2.31 Å and 3 O at 2.72 to 2.77 Å. A 6-fold site of In is empty, 2.19 Å from the F. Its largest moments, in μB, are 0.90 on O.", "energy_eV": {"HSE06": 5368.404}, "of_which_Kumagai_Oba_correction_eV": 0.322}, {"method": "HSE06", "charge": -2, "stable_for_fermi_levels_eV": [1.81, 2.6], "net_spin_μB": 0, "structure": "One F lies on a 4-fold site of O, with 3 In at 2.15 to 2.36 Å and 2 O at 2.70 Å. A 6-fold site of In is empty, 2.39 Å from the F.", "energy_eV": {"HSE06": 5370.032}, "of_which_Kumagai_Oba_correction_eV": 0.929, "nearest_atoms": ["F 0.54 -0.82 -0.68", "In -0.58 -1.76 -2.26", "In 2.07 -1.39 0.81", "In 1.69 0.88 -1.85", "O 1.05 2.26 -0.48", "O -2.12 -0.66 1.84", "O -1.71 2.42 2.15", "O -2.01 1.98 -0.94", "O 0.97 -0.36 2.26", "O 0.89 -0.53 -3.34", "O 3.16 -0.16 -0.71", "O -1.50 -2.83 -0.69"], "next_state_found": {"method": "HSE06", "higher_by_eV": {"HSE06": 0.14}, "net_spin_μB": 0, "structure": "One F lies on a 4-fold site of O, with 3 In at 2.19 to 2.27 Å and 2 O at 2.73 to 2.74 Å. A 6-fold site of In is empty, 2.46 Å from the F."}}], "search": {"charges_tried": [-4, -3, -2, -1, 0, 1, 2], "r2SCAN_relaxations_in_the_small_cell": 415, "r2SCAN_relaxations_in_the_main_cell": 37, "HSE06_relaxations": 38}, "host_crystal": {"lattice": "relaxed in r²SCAN", "primitive_cell_Å": ["5.0785 5.0785 5.0785", "5.0785 -5.0785 -5.0785", "-5.0785 5.0785 -5.0785"], "atoms_Å": ["In 0.0000 0.0000 0.0000", "In 0.0000 5.0785 0.0000", "In 0.0000 0.0000 -5.0785", "In 5.0785 0.0000 0.0000", "In -2.1945 5.0785 -2.5393", "In 7.2731 0.0000 -2.5393", "In 2.1945 0.0000 -2.5393", "In 2.8840 5.0785 -2.5393", "In 2.5393 2.8840 0.0000", "In 2.5393 2.1945 -5.0785", "In 7.6178 2.1945 0.0000", "In -2.5393 2.8840 -5.0785", "In 0.0000 2.5393 -7.2731", "In 5.0785 2.5393 2.1945", "In 5.0785 2.5393 -2.8840", "In 0.0000 2.5393 -2.1945", "O 0.9685 1.4232 -3.7361", "O 4.1100 3.6553 -1.3424", "O -0.9685 3.6553 -3.7361", "O 6.0471 1.4232 -1.3424", "O 0.9685 8.7339 -1.3424", "O 4.1100 -3.6553 -3.7361", "O -0.9685 6.5017 -1.3424", "O 6.0471 -1.4232 -3.7361", "O 1.3424 6.0471 -3.6553", "O 3.7361 -0.9685 -1.4232", "O 1.3424 4.1100 -1.4232", "O 3.7361 0.9685 -3.6553", "O 3.7361 6.0471 3.6553", "O 1.3424 -0.9685 -8.7339", "O 3.7361 4.1100 1.4232", "O 1.3424 0.9685 -6.5017", "O 1.4232 6.4210 0.9685", "O 3.6553 -1.3424 -6.0471", "O 3.6553 6.4210 -0.9685", "O 1.4232 -1.3424 -4.1100", "O 3.6553 3.7361 -4.1100", "O 1.4232 1.3424 -0.9685", "O 1.4232 3.7361 -6.0471", "O 3.6553 1.3424 0.9685"], "static_permittivity_in_r2SCAN_xx_yy_zz": [10.5, 10.5, 10.5], "supercells": {"small": {"atoms": 80, "nearest_image_Å": 10.2}, "main": {"atoms": 160, "nearest_image_Å": 14.4, "matrix": [[-1, 1, 0], [-1, -1, -2], [-1, -2, -1]], "k_point": [-0.02, 0.52, -0.25]}, "large": {"atoms": 320, "nearest_image_Å": 17.6}}}, "notes_on_the_results": {"notes_with_values_in_HSE06_unless_they_name_another_method": ["F_O–v_In(+2) has more bonds between the host's anions than at -2, so its further holes may be held by the rearranged host as much as by the defect.", "F_O–v_In(+1) has more bonds between the host's anions than at -2, so its further holes may be held by the rearranged host as much as by the defect.", "F_O–v_In(+2) has a state in which atoms of the host have joined or left their sites to take the further holes, which isn't counted. It would lie under the less positive charges for a Fermi level below 0.86 eV. The state that is given lies 0.27 eV above it.", "v_In(+2) is metastable: in r²SCAN the same atoms are 0.21 eV lower as another defect, which isn't counted and wasn't itself searched. There: One O lies 0.93 Å from a 6-fold site of In, with 2 O at 1.32 to 1.39 Å. A 4-fold site of O is empty, 2.07 Å from the O. Of the host's other atoms, these have drawn apart: In–O from 2.21 to 2.97 Å. Its largest moments, in μB, are 0.36 on O, 0.30 on O and 0.17 on O.", "v_In(+2) has another spin within 0.1 eV, so its spin is undecided.", "v_In(+2) has more bonds between the host's anions than at -3, so its further holes may be held by the rearranged host as much as by the defect.", "v_In(+1) has more bonds between the host's anions than at -3, so its further holes may be held by the rearranged host as much as by the defect.", "v_In(+1) has a state in which atoms of the host have joined or left their sites to take the further holes, which isn't counted. It would lie under the less positive charges for a Fermi level below 1.14 eV. The state that is given lies 0.32 eV above it.", "v_In(+2) has a state in which atoms of the host have joined or left their sites to take the further holes, which isn't counted. It would lie under the less positive charges for a Fermi level below 0.83 eV. The state that is given lies 0.27 eV above it.", "In HSE06 the host traps a hole by itself, 0.11 eV from the band's edge, so a further one that a defect holds no more than 0.05 eV deeper isn't counted."]}, "run_times": ["search of many r²SCAN relaxations, four at a time, in the small cell, 12 runs (79 to 80 atoms): 469 to 3,210 s each on 16 vCPUs (AMD EPYC).", "r²SCAN relaxation, in the main cell, 46 runs: 64 to 562 s each on 8 vCPUs (AMD EPYC, Intel Xeon).", "HSE06 band edges, in the primitive cell (40 atoms): 15 s on 32 vCPUs (AMD EPYC).", "r²SCAN band edges, in the primitive cell, 2 runs (40 atoms): 7 to 12 s each on 32 vCPUs (AMD EPYC).", "HSE06 relaxation, in the main cell, 39 runs: 6 to 38 s each on one H100.", "r²SCAN relaxation, in the large cell: 54 s on 32 vCPUs (AMD EPYC).", "r²SCAN relaxation, in the large cell, 3 runs: 6 to 18 s each on one H100.", "PBE0 relaxation, in the main cell, 4 runs: 6 to 12 s each on one H100.", "PBE0 band edges, in the primitive cell (40 atoms): 12 s on 32 vCPUs (AMD EPYC)."]}